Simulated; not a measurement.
{"formula": "SrNiAsH", "space_group": "P4/nmm", "property": "orbital make-up of the electronic states", "method": {"name": "r²SCAN, with Löwdin's projections of the states", "program": "our DFT code", "known_error": "In our tests on 61 crystals, our DFT code and VASP agreed within 0.05 eV on a centre and 1 point on a share nine times in ten, but another choice of orbitals often changes a share by 10 to 60% of itself, and typically moves a centre by 0.1 eV, or by 0.3 for an early metal's d and 0.7 for a metal's p."}, "notes": ["Our DFT code projects the states on free atoms' orbitals, made orthogonal by Löwdin's method, and our own script averages over energy, so counts and shares are approximate.", "A shell's centre is the mean energy of the middle 80% of its filled states, over all its element's atoms, and its marks are the means around their 10% and 90% points. Its count includes its share of the bonds, so a formally empty shell has one too.", "Energies are from the Fermi level, and states are counted down to −12 eV, or −17 for As 4s and As 4p. A shell may have gaps between its marks, so its centre is a mean and needn't be a level. Weight in a distant band can pull a mark far out, and the centre too.", "Densities of states are of both spins, and are converged to about 5%, except beside narrow peaks and in dips. Those at the Fermi level are averaged over about 0.1 eV, so beside a steep edge they take in its tail.", "The rest of the states lies in shells that aren't named, such as most elements' outer s, or in no orbital, as between the atoms. Most metals' empty p shells aren't projected on, so their neighbours' counts and shares take in part of that weight.", "The empty d shell of Sr is projected on for the shares, and not for the counts.", "The d shell of Sr is wide enough to take in part of the neighbours' states, so its weight at the Fermi level can be too high."], "values": {"filled_shells": {"Ni 3d": {"electrons_per_atom": 8.9, "centre_eV": -2.21, "lower_mark_eV": -3.9, "upper_mark_eV": -0.8}, "As 4s": {"electrons_per_atom": 1.7, "centre_eV": -11.67, "lower_mark_eV": -12.5, "upper_mark_eV": -8.1}, "As 4p": {"electrons_per_atom": 4.1, "centre_eV": -3.73, "lower_mark_eV": -5.5, "upper_mark_eV": -0.9}, "H 1s": {"electrons_per_atom": 1.6, "centre_eV": -3.19, "lower_mark_eV": -4.3, "upper_mark_eV": -2.7}}, "states_at_the_fermi_level_per_eV_per_atom": 0.42, "mean_states_per_eV_per_atom_in_ranges_from_the_fermi_level": {"−1.5 to 0 eV": 0.43, "−0.3 to 0 eV": 0.39, "0 to 0.3 eV": 0.46, "0 to 1.5 eV": 0.32}, "shares_at_the_fermi_level_percent": {"Ni 3d": 46, "As 4p": 33, "Sr 4d": 14, "H 1s": 1, "As 4s": 1, "the rest": 5}, "states_at_the_fermi_level_per_eV_per_atom_of_its_element": {"Sr 4d": 0.24, "Ni 3d": 0.78, "As 4s": 0.015, "As 4p": 0.55, "H 1s": 0.017}}, "structure": {"origin_choice": 2, "cell": {"a": 4.093, "c": 8.221}, "sites": [["Sr", "2c", 0.25, 0.25, 0.3341], ["Ni", "2a", 0.75, 0.25, 0], ["As", "2c", 0.25, 0.25, 0.8614], ["H", "2b", 0.75, 0.25, 0.5]], "relaxed_in": "r²SCAN", "starting_structure": "a calculated one from the Alexandria database"}, "ground_state": {"method": "r²SCAN", "program": "our DFT code", "energy_above_hull_meV_per_atom": 0, "magnetic_order": "none"}, "notes_on_the_results": {"notes": ["Within 1.5 eV of the Fermi level the density of states, per eV and atom and averaged over about 0.1 eV, is highest (0.70) at −0.80 eV. It stays above half of that from −0.97 to +0.68 eV. Within 1.5 eV of the Fermi level it is lowest (0.13) at the upper end of that range."]}, "run_times": {"this_property": ["Our DFT code, r²SCAN single point with density of states, 2 runs (8 atoms, 405 k-points, 2,048-point k-mesh for the density of states): 15 to 17 s each on 16 vCPUs (Intel Xeon).", "Of these, the runs added for the analysis of the shells (methods run: r²SCAN) used 4.5 vCPU-minutes.", "Of these, the runs added for the analysis of the Fermi level (methods run: r²SCAN) used 4.0 vCPU-minutes.", "A calculation may also rest on runs that weren't added for it."]}}